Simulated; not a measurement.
{"film": "RuAl", "face": "RuAl(110)", "precursor": "RuCl4", "co_reactants": ["Al(CH3)2Cl", "H2"], "about": "A calculated cycle of thermal atomic layer deposition (ALD), in growth on one face of the film itself, so it says nothing of nucleation on another material. Its values are calculated, and use a measurement only where they say so. The precursor and the process may never have been tried, and volatility wasn't calculated. * marks an adsorbed species, (g) a gas and (s) a solid. Formulas show which atoms are joined, and no multiple bonds.", "caveat": "In rev-vdW-DF2's tests of this slab with Cl, CO and an adatom, a finer k-mesh than the energies' moved an energy of adsorption by up to 0.007 eV (0.4%), a wider cell (where the site was the same) by 0.01 eV (0.6%), and more held layers by 0.05 eV (2.7%), where the percentages are of those energies' mean size. The clean slab has no moment in rev-vdW-DF2, but r²SCAN+rVV10 has a magnetic state that is 1 meV an atom lower, which isn't used.", "series": ["Thermal ALD on RuAl(110) with Al(CH3)2Cl and then H2, in which the metal's precursor changes", "Thermal ALD on RuAl(110) from RuCl4, in which the co-reactant changes", "Thermal ALD from RuCl4 and Al(CH3)2Cl and then H2, in which the film or its face changes"], "conditions": "RuCl4 at 10 Pa for 2 s, then Al(CH3)2Cl at 100 Pa for 10 s, then H2 at 100 Pa for 10 s, each followed by 5 s in vacuum. Single RuCl4 units are in equilibrium with larger molecules, which are taken to land as such units with no barrier. Single Al(CH3)2Cl units are in equilibrium with larger molecules, which are taken to land as such units with no barrier.", "method": {"slab": "The slab was cut from the crystal at rev-vdW-DF2's lattice (a = 2.993 Å), and is 6.3 Å thick, with its lowest 50% of atoms held and Al and Ru outermost. In rev-vdW-DF2 its surface energy is 42% above that of the lowest face that was tried, (100), at chemical potentials midway between those of the film's equilibria with its two neighbouring solids.", "dft": "Plane-wave PAW DFT in our DFT code. Each adsorbed fragment and each step was calculated alone on a slab about 11 to 14 Å wide. Learned potentials proposed poses and paths, and rev-vdW-DF2 gave the structures and the adsorbates' harmonic vibrations. r²SCAN+rVV10, optB88-vdW and RPBE are single points on those. optB88-vdW is close kin to rev-vdW-DF2, so their agreement shows little. RPBE has no dispersion, and can leave a molecule unbound on those structures, which acts as a false barrier to its landing, so its kinetics means little for bulky precursors. r²SCAN+rVV10 would make this slab a magnet, so for states with a moment it ran without spin, and rev-vdW-DF2's change with spin was added. ", "network": "The steps were listed by rule: the loss of each ligand, the scissions of small fragments, chosen transfers of H and of ligands, and the ways to volatile products. A step outside that list may be faster. A metal complex or silane that any of our cycles doses is taken only in the pose in which it lands, even where a step makes it on the face. Some have a form that is lower by 0.2 to about 2 eV, so such a step can be far too slow. No step here joins C* to C2*, which can matter. The co-reactant by itself runs on all this cycle's steps, which depend on the precursor's ligands, so its own deposit, and whether growth counts as self-limited, can differ greatly between cycles on one face.", "rates": "Harmonic transition-state theory, on the adsorbates' own modes less a saddle's lowest, with those under 50 cm⁻¹ raised to that, and ideal gases with their full entropy. There's no tunnelling, and equivalent paths count once. Diffusion and a molecule's landing in its adsorbed state are assumed to have no barrier. An atom joins or leaves a solid, with no barrier, as a bare adatom. On a flat face a lone one usually lies well above the solid, so the last ligand may leave more easily at a real step or island. A metal atom can also do so with one of the face's O, as at a kink, and in a further run with one halogen. Either can give etching, which may or may not be real. Where DFT's layers of a compound film's own elements, or of Al or Zn, gather into islands, atoms also pass straight between those and the solids, which can speed etching as well as growth, though a step's values are a lone adatom's. Other atoms first have to leave theirs.", "simulation": "Our own mean-field rate equations, with 15 sites a nm² and nothing fitted to measurements, ran from the clean face for up to 100 cycles. Residues can go on building up for thousands, so even a growth that isn't marked as still changing may later fall, or stop. By-products never return, one with a metal, Si or B but no C or H leaves no faster than its vapour pressure in that functional allows (where it isn't also a reactant, and the calculated solids and 100 Pa of O2 can make it up; RPBE's is often many powers of ten above the others', and can give false etching), and the face keeps its structure. In a cycle, residues stay on top and block the face, and a solid that their chemical potentials favour is only noted. The precursor was also run by itself, on the steps that all its cycles on this face share, and once more with its metal's carbides, nitrides, oxides and phosphides free to grow and one atomic layer of the film within reach. Any carbon of its own can also become graphite, with no barrier, in a third such run, and in no other. In those three its own O, and its N except on a nitride, are crowded as its other fragments are. No other solid has a surface of its own, so the model can miss the growth of an oxide that ends a real window. The cycles ended sooner only where they repeated exactly, or were very slow to integrate. Any others are marked as still changing if their deposit varied by over 5% plus 0.005 atoms a nm² in the last 30, unless they swing. A swing's mean can depend on the time steps. The metal and each calculated compound of the film's two elements can grow, with no barrier to nucleation or to mixing, though a bare metal atom reaches a compound only through its pure solid, and one atomic layer of the earlier film can react in each cycle, or in the whole of a reactant's run by itself. Many windows rest on that depth. Bare foreign adatoms that are under 1e-20 a site name no solid, unless the face also holds islands of them, or bare carbon chains. A gas whose solids weren't calculated is assumed to have another halide's vapour pressure: RuCl3 takes RuI3's. In rev-vdW-DF2 at 300 °C, 37 pairs of one metal's like chlorides, bromides and iodides, of which at least one was under 100 Pa, differed by a mean 0.8 powers of ten (6% of the free energy of vaporisation), and Mo's and Rh's fluorides by up to 4.", "crowding": "A fragment's binding weakens as in DFT's layers of it, or of one with the same two or more atoms other than H, and steeply beyond the densest, which a small cell can make too sharp for a large ligand. Any other, and NH3, is raised by the layer's spreading pressure times its van der Waals footprint, and if it's volatile by at most its binding. Any attraction in DFT's layers is left out, unless single atoms gather into islands. A gas with a calculated vapour pressure counts as volatile above 1e-4 Pa, a sharp switch that can itself start or stop the growth. Only this cycle's own layers lend their curves, so another cycle on this face may crowd the same fragment differently. A molecule that may lie on top of the layer takes almost no room, so one that evaporates slowly can pile up past a layer. A metal complex's saddle is raised as its reactants are, and any other by the mean of its two sides. There are no hydrogen bonds between unlike species, so NH3 and H2O are hindered too much. In 5678 of our rev-vdW-DF2 calculations of a fragment or a saddle in a layer of another, made after this rule was chosen, the mean rise was 0.52 eV, and 0.80 eV by this rule, whose mean error was 0.50 eV (77% of the rises' mean size). 40% of those layers were of O, CO, Cl or F, and 75% on pure metals. A full layer can jam, since a step's products need their whole size in it, which can give a false lack of growth. Growth can be very sensitive to those sizes: making one residue 7% smaller cut one cycle's a hundredfold, and giving fragments that differ only in H their own sizes, in place of one, moved some onsets by over 200 K, in several functionals alike. The model also assumes that H crowds only H, that bare metal atoms crowd only each other, that a co-reactant's own O, N, halogen, Si, B, Al or Zn species crowd only each other (but for O beside a halide or oxide precursor), and that all the rest crowd each other. In DFT's layers those groups do crowd each other. The assumption stands in for a real layer's defects and for reactions on top of it, so the groups' amounts can add up to more than a real face holds. One further run has a single group."}, "checks_against_measurements": ["This model missed our pass mark against published processes (70% of each outcome right, and temperatures within 50 K, better than guessing their median and 75% in order). So did an earlier version, whose cases guided its changes. It ran at its own doses, on flat faces, and is fitted to no case, but wasn't built blind to any. Growth counted, self-limited or not, at any temperature that the paper tried, unless one foreign solid stayed favoured. The figures are rev-vdW-DF2's. Its new cases are too few for a pass. Of 6 processes that grew the metal, it grew it in 3, but all of those are just old cases with one more dose. In 6 that grew an oxide or a nitride, it grew no metal, but nothing else either. For 7 precursors, its temperatures of decomposition were a mean 219 K from the published ones (42% of the absolute temperature; +162 K with its sign), or 120 K (23%; +40 K) if their carbon can become graphite, against 85 K for guessing their median. Many of the published ones are only upper bounds, and one is disputed. On the old cases, which are no test of the changes, it grew the metal in 19 of the 24 that did (RPBE in 4, and rev-vdW-DF2 in 2 if every adsorbate crowds every other), and wrongly in 3 of the 11 that didn't. It was off by 78 K (16%; +58 K) in 18 lowest reported temperatures of growth, against 47 K for guessing, and by 267 K (50%; +255 K) in 8 of decomposition, or 126 K (24%; +37 K) with graphite, against 86 K. Temperatures outside 50 to 650 °C count as those ends, and without graphite 9 of the 15 precursors didn't decompose below 650 °C. Most of the processes that grew the metal burn the ligands of Ru, Rh or Ir, and none confirms the model's growth from a chloride, or of a silicide or an aluminide.", "The model also missed our pass mark on published processes for Co, Cu, Ni, Pt, W and four nitrides, with no silicide or aluminide among them. They were listed beforehand, but the model was then changed after runs on closely related cycles, and a few weren't calculated. In rev-vdW-DF2 it grew the metal in 13 of 15 that did (7 if every adsorbate crowds every other, and 4 in RPBE), though two of those were only a Cu precursor's own decomposition. The count stayed at 13 until more of nitrogen's steps were added, which made it 14, but that came after these results had been seen, so the gain is no test. It grew the metal in just 2 of 12 more that had been set aside as poorer tests. It grew a conducting nitride in 2 of 10 that did, and only from 450 °C. Of 28 that gave an oxide, another nitride or nothing, it wrongly grew the conductor in 11 (4 with that crowding), and nothing in 14. With O₂ or O₃ as the only co-reactant, all 12 processes of Co, Cu, Ni and W really gave oxides, but it gave the metal in 7. It was off by a mean 122 K (23% of the absolute temperature; +89 K with its sign) in 11 lowest reported temperatures of growth, most of all on the nitrides, against 79 K for guessing their median. In 11 temperatures of decomposition, many only bounds and none on Cu or Ni, it was off by 264 K (51%; +264 K), or 135 K (26%; +84 K) with graphite, against 66 K. Those figures count as 650 °C the 2 that didn't grow below that, and the 7 that didn't decompose (1 with graphite).", "Against the tabulated enthalpies of 26 whole reactions of 12 precursors (halides, carbonyls and RuO₄), for each molecule of precursor, the mean absolute error was 1.57 eV (47% of the mean size) in rev-vdW-DF2, 1.59 (47%) in r²SCAN+rVV10, 1.94 (57%) in optB88-vdW and 1.76 (52%) in RPBE. Every one was too far uphill in every method, so the methods' spread doesn't show this error. VASP repeated three of them in all but RPBE, and was a further 0.05 to 0.36 eV uphill (2% to 13% of the error). In rev-vdW-DF2, 93 differences between them of over 0.3 eV (5.1 on average) were 15% off, and 95% had the right sign. So rev-vdW-DF2 missed our pass mark (0.5 eV and 15%). For 3 that burn two precursors' ligands, the mean absolute error was 5.53 eV (8.9% of the mean size) in rev-vdW-DF2, 4.46 (7.1%) in r²SCAN+rVV10, 5.67 (9.1%) in optB88-vdW and 4.88 (7.8%) in RPBE. So rev-vdW-DF2 missed our pass mark (the same).", "Against 15 barriers of small molecules on Ru, Rh, Ir and NiAl, derived from measurements (three are those of functionals that match molecular beams, one of them RPBE), the mean absolute error was 0.41 eV (46% of the mean size) in rev-vdW-DF2, 0.50 (55%) in r²SCAN+rVV10, 0.35 (39%) in optB88-vdW and 0.16 (18%) in RPBE. On average rev-vdW-DF2 put the 7 from the gas 0.56 eV (77%) too low, the 5 splittings on the surface 0.29 eV (31%) too low and the 3 recombinations 0.28 eV (22%) too high. In rev-vdW-DF2, 29 differences between them of over 0.2 eV (0.87 on average) were 58% off, and 86% had the right sign. So rev-vdW-DF2 missed our pass mark (0.2 eV and 25%, with differences under 50% off and 85% right in sign). RPBE met it. Trends between faces are barely tested. No measured case had a halogen, a precursor or a large ligand, or was on Mo or a silicide.", "Against 9 binding energies of H, O and small molecules on Ru, Rh and Ir, derived from measurements, the mean absolute error was 0.33 eV (29% of the mean size) in rev-vdW-DF2, 0.49 (43%) in r²SCAN+rVV10, 0.33 (29%) in optB88-vdW and 0.29 (25%) in RPBE. In rev-vdW-DF2, all of them were too strong. RPBE's error is mostly that of NH₃ and two alkanes, which it binds too weakly or not at all. In rev-vdW-DF2, 7 differences between them of over 0.2 eV (0.61 on average) were 25% off, and 100% had the right sign. So rev-vdW-DF2 missed our pass mark (0.2 eV and 25%, with differences under 50% off and 85% right in sign). Trends between faces are barely tested. No measured case had a halogen, a precursor or a large ligand, or was on Mo or a compound."], "this_network": {"fragments": 47, "steps": {"with a saddle": 63, "with no saddle on their lowest proposed path": 4, "with an estimated top": 6, "dropped, since a fragment of theirs falls apart by itself": 2}, "layers": 11}, "how_steps_are_given": "Each functional's list is the reaction energy and the barrier (electronic, in eV), and log10 of the rate constant per second at 200, 300 and 400 °C. All are for the bare face, and count from reactants that lie apart, so crowding changes them. A rate is the constant times each reactant's coverage, and a landing's is for one site at its dose's pressure. The bonds and the prefactor are rev-vdW-DF2's, and the prefactor goes with the electronic barrier at 300 °C. The lists of fastest steps rank only scissions, chosen transfers and desorption, and not additions or most other reverse steps, which may be faster.", "cycle": {"simulation": "rev-vdW-DF2's at 200 °C", "outcome": "self-limited growth; a dose converts or removes nearly all of the main solid within reach, so the amounts may depend on that assumed depth", "its last cycle's balance for each Ru atom, to two figures, without traces but with side reactions, which an endless supply of gas can make huge": "0.95 RuCl4(g) + 0.48 [Al(CH3)2Cl]2(g) + 3.4 Al(CH3)2Cl(g) → 0.017 Ru2Al3(s) + 0.96 RuAl(s) + 1.6 Al(CH3)Cl2(g) + 1.7 AlCl3(g) + 0.77 C2H4(g) + 2.6 C2H2(g) + 5.7 H2(g) + 0.36 CH4(g)", "doubt": "For its gases to leave at 200 °C, the model's crowding has to weaken their binding: C2H2's by at least 1.4 eV. On a real face they may stay, or react in another way.", "route": "One closed route along that cycle's net flows, for one unit of RuAl. Others run beside it, so its net reaction needn't be the balance. On balance this route takes up no H2.", "net": {"reaction": "RuCl4(g) + 7/3 [Al(CH3)2Cl]2(g) → RuAl(s) + 7/3 Al(CH3)Cl2(g) + 4/3 AlCl3(g) + 7/2 C2H2(g) + 7 H2(g)", "electronic energy, and free energy at 200, 300 and 400 °C with each gas at 1 bar, in eV": {"rev-vdW-DF2": [7.32, -0.76, -2.12, -3.5], "r²SCAN+rVV10": [8.46, 0.37, -0.99, -2.36], "optB88-vdW": [7.48, -0.61, -1.97, -3.34], "RPBE": [6.73, -1.36, -2.72, -4.09]}, "agreement": "The functionals agree on the sign at 300 °C, where they differ by up to 1.73 eV, or 89% of its mean size.", "by_other_methods": {"about": "Enthalpy at 298 K, partly from measurement. The gases and the solid's free atoms are in each method, in Gaussians, with rev-vdW-DF2's vibrations. The atoms condense by their elements' measured enthalpies of sublimation (CRC Handbook, 2000), and a compound forms from its elements in rev-vdW-DF2. It has no spin–orbit coupling, whose lowering of a heavy atom would put deposition further downhill. No rate or simulation uses it. Against the tabulated enthalpies of 12 reductions of gaseous halides and oxides by H₂, the mean absolute error was 0.46 eV (20% of the mean size) in ωB97M-V, 0.55 (23%) in ωB97M(2) and 0.35 (15%) in CCSD(T). So ωB97M-V missed our pass mark (0.5 eV and 15%). On the 26 reactions by which the slabs' methods were checked, the mean absolute error was 0.72 eV (21% of the mean size) in ωB97M-V, 0.85 (25%) in ωB97M(2) and 0.32 (9.4%) in CCSD(T). On the 3 that burn ligands, the mean absolute error was 1.68 eV (2.7% of the mean size) in ωB97M-V, 1.68 (2.7%) in ωB97M(2) and 0.32 (2.1%) in CCSD(T) (on the 1 that gave a value). No scored case had Rh or Ir.", "enthalpy_at_25_°C_eV": {"CCSD(T)": 4.85, "ωB97M-V": 5.6, "ωB97M(2)": 5.68}}}, "doses": [{"dose": "RuCl4", "sum": "4/3 RuAl(s) + RuCl4(g) → 7/3 Ru(s) + 4/3 AlCl3(g)", "steps": [{"step": "RuCl4(g) → RuCl4*", "rev-vdW-DF2": [-5.91, 0.0, 3.7, 3.7, 3.6], "r²SCAN+rVV10": [-6.32, 0.0, 3.3, 3.7, 3.6], "optB88-vdW": [-5.86, 0.0, 3.7, 3.7, 3.6], "RPBE": [-4.04, 0.0, 3.7, 3.7, 3.6]}, {"step": "RuCl4* → RuCl3* + Cl*", "rev-vdW-DF2": [0.3, 0.51, 7.7, 8.6, 9.2], "r²SCAN+rVV10": [0.3, 0.47, 8.0, 8.9, 9.5], "optB88-vdW": [0.38, 0.5, 7.7, 8.6, 9.3], "RPBE": [0.44, 0.5, 7.8, 8.7, 9.3], "log10_prefactor": 13.0}, {"step": "RuCl3* → RuCl2* + Cl*", "rev-vdW-DF2": [-0.45, 0.12, 11.4, 11.6, 11.7], "r²SCAN+rVV10": [-0.44, 0.17, 10.9, 11.2, 11.4], "optB88-vdW": [-0.47, 0.1, 11.6, 11.8, 11.9], "RPBE": [-0.59, 0.05, 12.2, 12.3, 12.3], "log10_prefactor": 12.7}, {"step": "RuCl2* → RuCl* + Cl*", "rev-vdW-DF2": [-0.27, 0.41, 8.0, 8.8, 9.3], "r²SCAN+rVV10": [-0.23, 0.38, 8.4, 9.1, 9.6], "optB88-vdW": [-0.25, 0.41, 8.1, 8.8, 9.4], "RPBE": [-0.36, 0.39, 8.3, 9.0, 9.5], "log10_prefactor": 12.4}, {"step": "RuCl* → Ru* + Cl*", "rev-vdW-DF2": [0.26, 0.54, 6.6, 7.6, 8.3], "r²SCAN+rVV10": [0.22, 0.55, 6.5, 7.6, 8.3], "optB88-vdW": [0.29, 0.55, 6.6, 7.6, 8.3], "RPBE": [0.52, 0.76, 4.3, 5.7, 6.7], "log10_prefactor": 12.4}, {"step": "Ru* → Ru(s)", "reaction_energy_eV": {"rev-vdW-DF2": -1.53, "r²SCAN+rVV10": -1.58, "optB88-vdW": -1.46, "RPBE": -1.42}}, {"step": "RuAl(s) → Ru(s) + Al*", "times": "4/3", "reaction_energy_eV": {"rev-vdW-DF2": 0.38, "r²SCAN+rVV10": 0.54, "optB88-vdW": 0.37, "RPBE": 0.63}}, {"step": "Al* + Cl* → AlCl*", "times": "4/3", "rev-vdW-DF2": [-0.32, 0.32, 9.6, 10.2, 10.6], "r²SCAN+rVV10": [-0.36, 0.41, 8.7, 9.4, 10.0], "optB88-vdW": [-0.38, 0.27, 10.1, 10.6, 11.0], "RPBE": [-0.73, 0.2, 10.9, 11.2, 11.5], "log10_prefactor": 13.0}, {"step": "AlCl* + Cl* → AlCl2*", "times": "4/3", "rev-vdW-DF2": [0.18, 0.29, 9.5, 10.1, 10.5], "r²SCAN+rVV10": [0.18, 0.31, 9.4, 9.9, 10.3], "optB88-vdW": [0.12, 0.26, 9.9, 10.4, 10.7], "RPBE": [0.07, 0.24, 10.1, 10.6, 10.9], "log10_prefactor": 12.6}, {"step": "AlCl2* + Cl* → AlCl3*, with no saddle by assumption", "times": "4/3", "note": "Many starts of AlCl3* fell apart as they relaxed on the learned potential PET-MAD, so the simulation lets it split and rejoin with no saddle, beside any path that has one. DFT didn't test that.", "reaction_energy_eV": {"rev-vdW-DF2": 0.0, "r²SCAN+rVV10": -0.04, "optB88-vdW": -0.06, "RPBE": -0.02}}, {"step": "AlCl3* → AlCl3(g)", "times": "4/3", "rev-vdW-DF2": [2.3, 2.3, -7.3, -3.2, -0.4], "r²SCAN+rVV10": [2.6, 2.6, -10.5, -5.9, -2.7], "optB88-vdW": [2.28, 2.28, -7.1, -3.1, -0.3], "RPBE": [1.22, 1.22, 4.2, 6.3, 7.7], "log10_prefactor": 17.0}]}, {"dose": "Al(CH3)2Cl", "sum": "7/3 Ru(s) + 7/3 [Al(CH3)2Cl]2(g) → 7/3 RuAl(s) + 7/3 Al(CH3)Cl2(g) + 7/2 C2H2(g) + 7 H2(g)", "steps": [{"step": "[Al(CH3)2Cl]2(g) → 2 Al(CH3)2Cl*", "times": "7/3", "rev-vdW-DF2": [-2.59, 0.0, 4.4, 2.6, 1.0], "r²SCAN+rVV10": [-3.04, 0.0, 4.7, 3.8, 2.2], "optB88-vdW": [-2.45, 0.0, 4.5, 3.0, 1.4], "RPBE": [-0.76, 0.0, 1.1, -0.5, -1.6]}, {"step": "Al(CH3)2Cl* → Al(CH3)Cl* + CH3*", "times": "7/3", "rev-vdW-DF2": [-0.22, 0.09, 11.9, 12.0, 12.1], "r²SCAN+rVV10": [-0.26, 0.11, 11.6, 11.8, 11.9], "optB88-vdW": [-0.12, 0.11, 11.6, 11.8, 11.9], "RPBE": [-0.16, 0.12, 11.5, 11.7, 11.8], "log10_prefactor": 12.8}, {"step": "Al(CH3)Cl* → AlCl* + CH3*", "times": "7/3", "rev-vdW-DF2": [-0.1, 0.16, 10.1, 10.4, 10.6], "r²SCAN+rVV10": [-0.15, 0.13, 10.4, 10.6, 10.8], "optB88-vdW": [0.0, 0.19, 9.7, 10.1, 10.3], "RPBE": [0.04, 0.21, 9.6, 9.9, 10.2], "log10_prefactor": 11.8}, {"step": "AlCl* → Al* + Cl*", "times": "7/3", "rev-vdW-DF2": [0.32, 0.64, 5.6, 6.8, 7.6], "r²SCAN+rVV10": [0.36, 0.77, 4.3, 5.7, 6.7], "optB88-vdW": [0.38, 0.66, 5.5, 6.7, 7.5], "RPBE": [0.73, 0.93, 2.5, 4.2, 5.5], "log10_prefactor": 12.5}, {"step": "Al(CH3)2Cl* + Cl* → Al(CH3)2Cl2*", "times": "7/3", "note": "Its lowest proposed path had no saddle. Any further barrier is the height of a pose on that path over the lowest one. In DFT further bonds parted beyond its top.", "rev-vdW-DF2": [0.31, 0.31, 10.0, 10.6, 11.0], "r²SCAN+rVV10": [0.4, 0.4, 9.0, 9.7, 10.3], "optB88-vdW": [0.34, 0.34, 9.6, 10.2, 10.7], "RPBE": [0.41, 0.41, 8.9, 9.7, 10.2], "log10_prefactor": 13.3}, {"step": "Al(CH3)2Cl2* → Al(CH3)Cl2* + CH3*", "times": "7/3", "note": "In DFT further bonds parted beyond its top.", "rev-vdW-DF2": [-0.5, 0.06, 11.7, 11.9, 11.9], "r²SCAN+rVV10": [-0.63, 0.03, 12.0, 12.1, 12.1], "optB88-vdW": [-0.51, 0.05, 11.8, 11.9, 12.0], "RPBE": [-0.59, 0.04, 11.9, 12.0, 12.0], "log10_prefactor": 12.4}, {"step": "Al(CH3)Cl2* → Al(CH3)Cl2(g)", "times": "7/3", "rev-vdW-DF2": [2.13, 2.13, -4.7, -1.0, 1.7], "r²SCAN+rVV10": [2.42, 2.42, -7.8, -3.5, -0.5], "optB88-vdW": [2.11, 2.11, -4.5, -0.8, 1.8], "RPBE": [1.07, 1.07, 6.6, 8.4, 9.6], "log10_prefactor": 17.8}, {"step": "CH3* → CH2* + H*", "times": "7", "rev-vdW-DF2": [-0.27, 0.3, 10.8, 11.2, 11.5], "r²SCAN+rVV10": [-0.37, 0.31, 10.6, 11.1, 11.4], "optB88-vdW": [-0.24, 0.33, 10.4, 10.9, 11.2], "RPBE": [-0.24, 0.32, 10.6, 11.1, 11.4], "log10_prefactor": 13.8}, {"step": "CH2* → CH* + H*", "times": "7", "rev-vdW-DF2": [-0.67, 0.2, 11.9, 12.1, 12.3], "r²SCAN+rVV10": [-0.82, 0.18, 12.1, 12.3, 12.4], "optB88-vdW": [-0.6, 0.26, 11.2, 11.5, 11.8], "RPBE": [-0.61, 0.24, 11.5, 11.7, 12.0], "log10_prefactor": 13.9}, {"step": "Ru(s) + Al* → RuAl(s)", "times": "7/3", "reaction_energy_eV": {"rev-vdW-DF2": -0.38, "r²SCAN+rVV10": -0.54, "optB88-vdW": -0.37, "RPBE": -0.63}}, {"step": "2 CH* → C2H2*", "times": "7/2", "rev-vdW-DF2": [0.08, 1.38, -2.6, 0.0, 1.8], "r²SCAN+rVV10": [0.22, 1.51, -4.0, -1.2, 0.8], "optB88-vdW": [0.03, 1.34, -2.1, 0.4, 2.2], "RPBE": [0.1, 1.41, -2.9, -0.3, 1.6], "log10_prefactor": 12.1}, {"step": "C2H2* → C2H2(g)", "times": "7/2", "rev-vdW-DF2": [3.19, 3.19, -16.3, -10.5, -6.4], "r²SCAN+rVV10": [3.51, 3.51, -19.8, -13.3, -8.8], "optB88-vdW": [3.03, 3.03, -14.6, -9.1, -5.2], "RPBE": [2.44, 2.44, -8.3, -3.9, -0.8], "log10_prefactor": 17.6}, {"step": "2 H* → H2*, with no saddle by assumption", "times": "7", "note": "Many starts of H2* fell apart as they relaxed on the learned potential PET-MAD, so the simulation lets it split and rejoin with no saddle, beside any path that has one. DFT didn't test that.", "reaction_energy_eV": {"rev-vdW-DF2": 0.52, "r²SCAN+rVV10": 0.66, "optB88-vdW": 0.5, "RPBE": 0.49}}, {"step": "H2* → H2(g)", "times": "7", "rev-vdW-DF2": [0.78, 0.78, 6.4, 7.8, 8.7], "r²SCAN+rVV10": [0.94, 0.94, 4.7, 6.4, 7.5], "optB88-vdW": [0.69, 0.69, 7.4, 8.6, 9.4], "RPBE": [0.56, 0.56, 8.7, 9.7, 10.4], "log10_prefactor": 14.7}]}]}, "competing_reactions": {"fastest_steps_of_each_reactant_and_ligand": {"RuCl4*": [{"step": "RuCl4* → RuCl3* + Cl*", "values": "as above"}, {"step": "RuCl4* + Al* → RuCl3* + AlCl*", "rev-vdW-DF2": [-0.03, 0.63, 7.2, 8.3, 9.1], "r²SCAN+rVV10": [-0.06, 0.66, 6.9, 8.1, 8.9], "optB88-vdW": [0.0, 0.68, 6.7, 7.9, 8.8], "RPBE": [-0.3, 0.8, 5.3, 6.8, 7.8], "log10_prefactor": 13.8}, {"step": "RuCl4* + Al(CH3)2* → Al(CH3)2Cl* + RuCl3*", "rev-vdW-DF2": [0.39, 0.56, 6.6, 7.7, 8.4], "r²SCAN+rVV10": [0.4, 0.54, 6.9, 7.9, 8.6], "optB88-vdW": [0.4, 0.56, 6.6, 7.7, 8.4], "RPBE": [0.45, 0.85, 3.5, 5.1, 6.2], "log10_prefactor": 12.6}, {"step": "RuCl4* → RuCl4(g)", "rev-vdW-DF2": [5.91, 5.91, -43.6, -32.8, -25.3], "r²SCAN+rVV10": [6.32, 6.32, -48.0, -36.4, -28.3], "optB88-vdW": [5.86, 5.86, -43.0, -32.4, -24.9], "RPBE": [4.04, 4.04, -23.7, -16.4, -11.3], "log10_prefactor": 19.1}], "Al(CH3)2Cl*": [{"step": "Al(CH3)2Cl* → Al(CH3)2* + Cl*", "note": "Its lowest proposed path had no saddle. Any further barrier is the height of a pose on that path over the lowest one.", "rev-vdW-DF2": [-0.09, 0.0, 13.0, 12.9, 12.8], "r²SCAN+rVV10": [-0.1, 0.0, 13.0, 13.1, 13.1], "optB88-vdW": [-0.02, 0.01, 12.5, 12.4, 12.4], "RPBE": [-0.02, 0.15, 11.0, 11.2, 11.4], "log10_prefactor": 12.9}, {"step": "Al(CH3)2Cl* → Al(CH3)Cl* + CH3*", "values": "as above"}, {"step": "Al(CH3)2Cl* → Al(CH3)2Cl(g)", "rev-vdW-DF2": [1.94, 1.94, -2.1, 1.4, 3.7], "r²SCAN+rVV10": [2.24, 2.24, -5.3, -1.3, 1.5], "optB88-vdW": [1.89, 1.89, -1.6, 1.8, 4.1], "RPBE": [0.85, 0.85, 9.5, 10.9, 11.9], "log10_prefactor": 18.4}], "H2*": [{"step": "H2* → 2 H*", "rev-vdW-DF2": [-0.52, 0.02, 13.0, 13.1, 13.1], "r²SCAN+rVV10": [-0.66, 0.01, 13.0, 13.1, 13.1], "optB88-vdW": [-0.5, 0.03, 13.0, 13.1, 13.1], "RPBE": [-0.49, 0.02, 13.0, 13.1, 13.1], "log10_prefactor": 13.2}, {"step": "H2* → H2(g)", "values": "as above"}], "CH3*": [{"step": "CH3* → CH2* + H*", "values": "as above"}, {"step": "CH3* → CH3(g)", "rev-vdW-DF2": [2.2, 2.2, -6.2, -2.2, 0.5], "r²SCAN+rVV10": [2.17, 2.17, -5.8, -1.9, 0.8], "optB88-vdW": [2.08, 2.08, -4.8, -1.1, 1.5], "RPBE": [1.58, 1.58, 0.4, 3.2, 5.2], "log10_prefactor": 17.1}]}, "the_precursor_alone": {"about": "One dose and purge of the precursor on the clean face at 400 °C, in rev-vdW-DF2's simulation.", "gases_given_off_less_taken_up_per_nm2": {"Cl2(g)": 24, "RuCl4(g)": -20, "AlCl3(g)": 7.5, "RuCl3(g)": 0.031}, "left_on_each_nm2": {"Cl*": 8.1}, "doubt": "For its gases to leave at 400 °C, the model's crowding has to weaken their binding: Cl2's by at least 2.3 eV. On a real face they may stay, or react in another way.", "one_of_its_routes": "RuCl4(g) → Ru(s) + 2 Cl2(g)", "steps": [{"step": "RuCl4(g) → RuCl4*", "values": "as above"}, {"step": "RuCl4* → RuCl3* + Cl*", "values": "as above"}, {"step": "RuCl3* → RuCl2* + Cl*", "values": "as above"}, {"step": "RuCl2* → RuCl* + Cl*", "values": "as above"}, {"step": "RuCl* → Ru* + Cl*", "values": "as above"}, {"step": "2 Cl* → Cl2(g)", "times": "2", "note": "No minimum was found for Cl2*, whose pieces stand for it.", "rev-vdW-DF2": [4.57, 4.57, -32.3, -24.0, -18.1], "r²SCAN+rVV10": [5.01, 5.01, -37.1, -27.9, -21.5], "optB88-vdW": [4.54, 4.54, -32.1, -23.8, -18.0], "RPBE": [3.67, 3.67, -22.8, -16.1, -11.4], "log10_prefactor": 16.2}, {"step": "Ru* → Ru(s)", "values": "as above"}]}, "by_thermodynamics": {"about": "Each reactant's most favourable overall reaction by itself or with the film, whatever its rate, among the calculated solids and this network's gases, by rev-vdW-DF2's free energy at 300 °C.", "RuCl4": {"reaction": "4/3 RuAl(s) + RuCl4(g) → 4/3 AlCl3(s) + 7/3 Ru(s)", "electronic energy, and free energy at 200, 300 and 400 °C with each gas at 1 bar, in eV": {"rev-vdW-DF2": [-5.93, -4.76, -4.53, -4.3], "r²SCAN+rVV10": [-6.05, -4.88, -4.65, -4.42], "optB88-vdW": [-6.16, -4.99, -4.76, -4.54], "RPBE": [-4.02, -2.85, -2.62, -2.4]}, "agreement": "The functionals agree on the sign at 300 °C, where they differ by up to 2.14 eV, or 52% of its mean size."}, "Al(CH3)2Cl": {"reaction": "4/3 RuAl(s) + Al(CH3)2Cl(g) → 2/3 Ru2Al3(s) + 1/3 AlCl3(s) + 1/2 C(s) + 3/2 CH4(g)", "electronic energy, and free energy at 200, 300 and 400 °C with each gas at 1 bar, in eV": {"rev-vdW-DF2": [-1.63, -1.45, -1.41, -1.38], "r²SCAN+rVV10": [-1.81, -1.62, -1.59, -1.55], "optB88-vdW": [-1.58, -1.39, -1.36, -1.32], "RPBE": [-1.16, -0.98, -0.95, -0.91]}, "agreement": "The functionals agree on the sign at 300 °C, where they differ by up to 0.64 eV, or 48% of its mean size."}, "H2": "none"}, "decomposition_in_the_gas": {"method": "Single points in Gaussian bases in our DFT code, on PBE0-D3(BJ) structures, for the single steps that a search with the learned potential OrbMol-v2 found likeliest. Saddles have transition-state theory's rates, and bonds that break without one a ceiling, from rejoining at every collision. The rates are for 10 Pa of the vapour in 100 Pa of N2, and are forward ones alone, so less is lost where the products rejoin. Surfaces, chains and routes of several steps aren't counted, and can be far faster. Against 5 measured rates of silanes' and aluminium alkyls' eliminations at high pressure, the rates were off by a mean factor of 18.1 in ωB97M-V, 19.8 in PBE0-D3(BJ) and 86.0 in r²SCAN-D4. As free-energy barriers, in ωB97M-V, 8 differences between them of over 0.2 eV (0.68 on average) were 29% off, and 100% had the right sign. So ωB97M-V missed our pass mark (tenfold, with differences under 50% off and 85% right in sign). No transition metal's rate was checked, nor the slowing at low pressure. These rates aren't in the simulation.", "RuCl4": {"fastest_at_400_°C": "RuCl4 → RuCl3 + Cl", "doubts": ["Some of these results are doubtful; see the notes after them."], "log10 of a ceiling on the calculated channels' forward rate per second at 200, 300 and 400 °C": {"ωB97M-V": [-10.2, -6.2, -3.5], "PBE0-D3(BJ)": [-10.6, -6.5, -3.8], "r²SCAN-D4": [-12.3, -7.9, -4.9], "ωB97M(2)": [-12.5, -8.1, -5.0], "CCSD(T)": [-9.8, -5.9, -3.2]}, "notes_on_the_results": {"doubts": ["The fastest channel, RuCl4 → RuCl3 + Cl, needs a change of spin, so its real rate may be lower by many powers of ten."]}}, "Al(CH3)2Cl": {"fastest_at_400_°C": "Al(CH3)2Cl → Al(CH3)Cl + CH3", "doubts": ["Some of these results are doubtful; see the notes after them."], "log10 of a ceiling on the calculated channels' forward rate per second at 200, 300 and 400 °C": {"ωB97M-V": [-21.8, -14.8, -9.9], "PBE0-D3(BJ)": [-19.4, -12.7, -8.2], "r²SCAN-D4": [-18.0, -11.5, -7.2], "ωB97M(2)": [-21.3, -14.4, -9.6], "CCSD(T)": [-20.6, -13.8, -9.1]}, "notes_on_the_results": {"doubts": ["The splitting of Al2(CH3)4Cl2 isn't counted as decomposition. In ωB97M-V, 0.942% of the formula units in 10 Pa are single Al(CH3)2Cl at 100 °C, and 100% at 400 °C. The total lacks their reactions with each other, and the oligomers' own channels."]}}, "H2": {"fastest_at_400_°C": "H2 → 2 H", "log10 of a ceiling on the calculated channels' forward rate per second at 200, 300 and 400 °C": {"ωB97M-V": [-39.8, -31.6, -25.8], "PBE0-D3(BJ)": [-38.0, -30.1, -24.5], "r²SCAN-D4": [-39.4, -31.3, -25.6], "ωB97M(2)": [-39.8, -31.6, -25.8], "CCSD(T)": [-40.2, -31.9, -26.1]}}}}, "simulated_growth": {"about": "Simulated every 25 °C. Growth is the metal's atoms a nm² in the last cycle, and counts from 0.15. It's unlimited, as in chemical vapour deposition, if it's over 30 or if a dose of the precursor by itself still deposits over a quarter as much after 200 to 1,900 s of it, on the shared steps, which lack any traps or routes that this cycle's add. That deposit may then still be changing, by tenfold or more. What one reactant deposits otherwise is named at about that share, and etching is a net loss of the metal. Such rates assume an endless supply of gas. Self-limited growth needn't be saturated, since the cycle may clear the residues that stop a reactant by itself. A window is where growth is self-limited, the metal's share of the deposit is within 9 at.% of the film's, the precursor doesn't go on depositing with its residues, and no foreign solid is named. One is named only if it's favoured at the end of every dose (in unlimited growth, of the precursor's), among the elements and the incomplete set of compounds, nearly all binary, that were calculated. The face also has to hold over one atom a nm² of each of its foreign elements, even if only in whole ligands, so a solid may be favoured within a window too. Of several, the one that gains most for each of its atoms is named, though another may be more stable. Where the cycles swing, and no solid passes that test in all of them, one that passes it in over half of them is named. All four functionals put every checked deposition from a halide, a carbonyl or RuO4 too far uphill, by about half of its enthalpy's mean size, so a lack of growth, or etching, may be false even where they agree.", "doubt": "Any metal from the precursor by itself grows at this compound face's rates, though it would soon cover the face, so such growth may be false. RuCl3 (which is assumed to be as volatile as RuI3) leaves as fast as its vapour pressure in the model allows at 400 to 600 °C in rev-vdW-DF2; 350 to 600 °C in r²SCAN+rVV10; 425 to 650 °C in optB88-vdW. That rate is an upper bound, and the pressure can be several powers of ten off, so any etching, onset or end of growth there is unsure. Each functional takes free RuCl4 at its own lowest spin, with 0 unpaired electrons in rev-vdW-DF2, but 4 in r²SCAN+rVV10. On the face they all began from rev-vdW-DF2's spin, so one that favours another may bind it too weakly, by up to several tenths of an eV. At 125 °C in r²SCAN+rVV10, where no growth is given, Ru starts to deposit within 200 more cycles, though perhaps not as the pure film. A functional was run so long at one temperature at most, so growth may start late at others too. At 100 °C in rev-vdW-DF2; 50 °C in RPBE the cycles don't settle, but swing, and their mean is given. Such swings need the model's uniform layer, and may not be real. In rev-vdW-DF2 at 150 to 400 °C a dose converts or removes nearly all of the main solid in the one layer within reach, so with a deeper reach it might go on. Whether rev-vdW-DF2 has a window rests on which adsorbates are assumed to crowd each other.", "rev-vdW-DF2": {"outcomes": {"50 to 75 °C": "no growth of RuAl", "100 °C": "self-limited growth, off the film's composition, with solid C favoured", "125 °C": "self-limited growth, off the film's composition", "150 °C": "self-limited growth, off the film's composition; a dose converts or removes nearly all of the main solid within reach, so the amounts may depend on that assumed depth", "175 to 200 °C": "self-limited growth; a dose converts or removes nearly all of the main solid within reach, so the amounts may depend on that assumed depth", "225 °C": "self-limited growth, with solid C favoured; a dose converts or removes nearly all of the main solid within reach, so the amounts may depend on that assumed depth", "250 to 375 °C": "self-limited growth, off the film's composition; a dose converts or removes nearly all of the main solid within reach, so the amounts may depend on that assumed depth", "400 to 450 °C": "unlimited growth, off the film's composition, with solid C favoured; a dose converts or removes nearly all of the main solid within reach, so the amounts may depend on that assumed depth", "475 to 650 °C": "unlimited growth, off the film's composition, with solid C favoured"}, "°C": [100, 150, 200, 250, 300, 350, 400], "Ru in a cycle": [1.2, 7.3, 19, 20, 21, 22, 32], "Al in a cycle": [0, 2.5, 19, 30, 42, 43, 63], "Ru from the precursor alone": [0, 0, 0.011, 0.28, 1.5, 2.7, 12], "where_the_layer_swings_from_cycle_to_cycle_so_that_the_last_ones'_mean_is_given": "100 °C", "at_75_°C_where_the_cycles_give_no_growth": {"left_on_each_nm2": {"H*": 7.9, "RuCl4*": 3.7, "AlCl3*": 1.5, "Al(CH3)2Cl*": 0.93}, "most_limiting_step": "Al(CH3)2Cl* → Al(CH3)2* + Cl*, in the dose and purge of Al(CH3)2Cl. Its barrier on the bare face is 0.00 eV. Made ten times faster both ways, it raises the growth a few cycles later from 0.0082 to 0.093, the most of 23 tried that pile up no residue. Over the last 20 of 200 more cycles the mean growth is 0.14 with that haste, and 0.011 without."}}, "r²SCAN+rVV10": {"outcomes": {"50 °C": "no growth of RuAl, with solid AlCl3 favoured", "75 to 125 °C": "no growth of RuAl", "150 to 175 °C": "self-limited growth, off the film's composition", "200 °C": "self-limited growth, off the film's composition; a dose converts or removes nearly all of the main solid within reach, so the amounts may depend on that assumed depth", "225 to 250 °C": "self-limited growth; a dose converts or removes nearly all of the main solid within reach, so the amounts may depend on that assumed depth", "275 to 650 °C": "self-limited growth, off the film's composition; a dose converts or removes nearly all of the main solid within reach, so the amounts may depend on that assumed depth"}, "°C": [100, 150, 200, 250, 300, 350, 400], "Ru in a cycle": [0.024, 3.9, 7.8, 19, 20, 21, 24], "Al in a cycle": [0, 0, 3.0, 20, 33, 42, 47], "Ru from the precursor alone": [0, 0, 0, 0.013, 0.14, 0.82, 1.1], "where_the_layer_swings_from_cycle_to_cycle_so_that_the_last_ones'_mean_is_given": "150 °C", "at_125_°C_where_the_cycles_give_no_growth": {"left_on_each_nm2": {"H*": 7.9, "AlH2(CH3)*": 3.9, "AlH2Cl*": 3.7, "RuCl4*": 3.5}, "Ru in a cycle, as the mean of the last 20 of 200 more": 0.2, "most_limiting_step": "Al(CH3)2Cl* → Al(CH3)2* + Cl*, in the dose and purge of Al(CH3)2Cl. Its barrier on the bare face is 0.00 eV. Made ten times faster both ways, it raises the growth a few cycles later from 0.13 to 0.83, the most of 25 tried that pile up no residue. Over the last 20 of 200 more cycles the mean growth is 0.81 with that haste, and 0.2 without."}}, "optB88-vdW": {"outcomes": {"50 to 75 °C": "no growth of RuAl", "100 to 125 °C": "self-limited growth, off the film's composition, with solid C favoured", "150 °C": "self-limited growth; a dose converts or removes nearly all of the main solid within reach, so the amounts may depend on that assumed depth", "175 to 225 °C": "self-limited growth, with solid C favoured; a dose converts or removes nearly all of the main solid within reach, so the amounts may depend on that assumed depth", "250 °C": "self-limited growth; a dose converts or removes nearly all of the main solid within reach, so the amounts may depend on that assumed depth", "275 to 375 °C": "self-limited growth, off the film's composition; a dose converts or removes nearly all of the main solid within reach, so the amounts may depend on that assumed depth", "400 to 450 °C": "unlimited growth, off the film's composition, with solid C favoured; a dose converts or removes nearly all of the main solid within reach, so the amounts may depend on that assumed depth", "475 to 650 °C": "unlimited growth, off the film's composition, with solid C favoured"}, "°C": [100, 150, 200, 250, 300, 350, 400], "Ru in a cycle": [0.32, 9.7, 18, 20, 21, 21, 27], "Al in a cycle": [0, 7.1, 19, 28, 40, 42, 54], "Ru from the precursor alone": [0, 0, 0.008, 0.19, 1.3, 2.2, 8.2], "still_changing_in_the_last_cycle": "100 °C", "at_75_°C_where_the_cycles_give_no_growth": {"left_on_each_nm2": {"H*": 7.7, "AlH2(CH3)*": 3.8, "RuCl4*": 3.7, "AlH2Cl*": 1.3}, "most_limiting_step": "Al(CH3)2Cl* → Al(CH3)2* + Cl*, in the dose and purge of Al(CH3)2Cl. Its barrier on the bare face is 0.01 eV. Made ten times faster both ways, it raises the growth a few cycles later from 0.0011 to 0.0047, the most of 24 tried that pile up no residue. Over the last 20 of 200 more cycles the mean growth is 0.0085 with that haste, and 0.0015 without."}}, "RPBE": {"outcomes": {"50 °C": "self-limited growth, off the film's composition", "75 to 175 °C": "self-limited growth, off the film's composition, with solid C favoured", "200 °C": "self-limited growth, off the film's composition, with solid C favoured; a dose converts or removes nearly all of the main solid within reach, so the amounts may depend on that assumed depth", "225 to 375 °C": "self-limited growth, with solid C favoured; a dose converts or removes nearly all of the main solid within reach, so the amounts may depend on that assumed depth", "400 to 450 °C": "self-limited growth, off the film's composition, with solid C favoured; a dose converts or removes nearly all of the main solid within reach, so the amounts may depend on that assumed depth", "475 °C": "self-limited growth, off the film's composition; a dose converts or removes nearly all of the main solid within reach, so the amounts may depend on that assumed depth", "500 °C": "unlimited growth, off the film's composition, with solid C favoured; a dose converts or removes nearly all of the main solid within reach, so the amounts may depend on that assumed depth", "525 to 650 °C": "unlimited growth, off the film's composition, with solid C favoured"}, "°C": [100, 150, 200, 250, 300, 350, 400], "Ru in a cycle": [3.0, 3.5, 4.6, 10, 12, 15, 17], "Al in a cycle": [0.097, 0.24, 2.6, 10, 12, 16, 26], "Ru from the precursor alone": [0, 0, 0, 0, 0, 0, 0.078], "where_the_layer_swings_from_cycle_to_cycle_so_that_the_last_ones'_mean_is_given": "50 °C"}, "rev-vdW-DF2, if every adsorbate crowds every other": {"50 °C": "no growth of RuAl, with solid AlCl3 favoured", "75 to 175 °C": "no growth of RuAl", "200 to 275 °C": "self-limited growth, off the film's composition", "300 to 425 °C": "unlimited growth, off the film's composition", "450 to 650 °C": "unlimited growth, off the film's composition, with solid C favoured"}, "rev-vdW-DF2, if a metal atom can join or leave the film with one halogen, as at a kink": {"50 to 75 °C": "no growth of RuAl", "100 °C": "self-limited growth, off the film's composition, with solid C favoured", "125 °C": "self-limited growth, off the film's composition", "150 °C": "self-limited growth, off the film's composition; a dose converts or removes nearly all of the main solid within reach, so the amounts may depend on that assumed depth", "175 to 200 °C": "self-limited growth; a dose converts or removes nearly all of the main solid within reach, so the amounts may depend on that assumed depth", "225 °C": "self-limited growth, with solid C favoured; a dose converts or removes nearly all of the main solid within reach, so the amounts may depend on that assumed depth", "250 to 375 °C": "self-limited growth, off the film's composition; a dose converts or removes nearly all of the main solid within reach, so the amounts may depend on that assumed depth", "400 to 450 °C": "unlimited growth, off the film's composition, with solid C favoured; a dose converts or removes nearly all of the main solid within reach, so the amounts may depend on that assumed depth", "475 to 650 °C": "unlimited growth, off the film's composition, with solid C favoured"}}, "one_simulated_cycle": {"about": "Cycle 7 of rev-vdW-DF2's simulation at 200 °C, on each nm². Only the largest amounts are given.", "doses": [{"dose": "RuCl4", "gases_given_off_less_taken_up": {"AlCl3(g)": 20, "RuCl4(g)": -18, "C2H2(g)": 3.0, "[RuCl4]2(g)": -0.47, "Cl2(g)": 0.24, "HCl(g)": 0.037}, "left_after_its_purge": {"AlCl3*": 3.1, "RuCl4*": 2.6, "Cl*": 0.81, "C2*": 0.48}, "change_in_solids": {"Ru(s)": 23, "RuAl(s)": -7.2, "Ru2Al3(s)": -0.12, "RuAl2(s)": -0.026}}, {"dose": "Al(CH3)2Cl", "gases_given_off_less_taken_up": {"H2(g)": 110, "Al(CH3)2Cl(g)": -62, "C2H2(g)": 45, "Al(CH3)Cl2(g)": 29, "AlCl3(g)": 12, "C2H4(g)": 11, "[Al(CH3)2Cl]2(g)": -8.8}, "left_after_its_purge": {"Al*": 7.9, "AlCl*": 7.0, "C2H2*": 4.7, "CHC*": 1.8, "AlHCl*": 0.9, "C2*": 0.68}, "change_in_solids": {"RuAl(s)": 25, "Ru(s)": -23, "Ru2Al3(s)": 0.43, "RuAl2(s)": 0.091}}, {"dose": "H2", "gases_given_off_less_taken_up": {"H2(g)": -5.1, "C2H4(g)": 3.2, "CH4(g)": 0.94}, "left_after_its_purge": {"Al*": 7.9, "AlCl*": 6.9, "C2H2*": 1.9, "C*": 1.0, "AlHCl*": 0.95, "CHC*": 0.83}, "change_in_solids": {}}]}, "simulated_window_up_to_400_°C": {"rev-vdW-DF2": "175 to 200 °C", "r²SCAN+rVV10": "225 to 250 °C", "optB88-vdW": "150 and 250 °C", "RPBE": "none", "agreement": "The functionals disagree on whether there is one.", "rev-vdW-DF2, if every adsorbate crowds every other": "none", "rev-vdW-DF2, if a metal atom can join or leave the film with one halogen, as at a kink": "175 to 200 °C", "solids_within_a_cycle": "At 200 °C rev-vdW-DF2 favours solid C after Al(CH3)2Cl, by 1.39 eV an atom; and C after H2, by 0.05 eV an atom. The model keeps such atoms on top, for another dose to remove, so a real film may be less pure, or that solid.", "self-limited growth, without the window's other conditions": {"rev-vdW-DF2": "100 to 375 °C", "r²SCAN+rVV10": "150 to 400 °C", "optB88-vdW": "100 to 375 °C", "RPBE": "50 to 400 °C"}}}